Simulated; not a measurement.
{"formula": "BaRuCl6", "space_group": "C2/c", "property": "magnetic ground state among collinear orders", "method": {"name": "r²SCAN+rVV10", "program": "dft", "known_error": "On insulators without a U in our tests, it told rightly whether a magnet has a net moment or is an antiferromagnet in 124 of 135, missed measured ordered moments by 0.4 μB on average, and gave an order to 9 of 22 that really have none. Its competing phases and elements may have used any of our builds. Put on one zero, their energies agreed within 0.13 meV per atom in nine of ten, but about one magnetic run in fifty ended in another state."}, "notes": ["The moments are spins alone, and a site's is that within a sphere whose radius is about 0.4 of its atom's shortest bond. That holds only a third to three quarters of a 4d or 5d ion's spin.", "A label such as Cl1 counts that element's sites, in the structure's order.", "Without a U, the gap in r²SCAN+rVV10 of a compound with moments on an open d shell can be several times too narrow."], "caution": "Some of these results are doubtful; see the notes after them.", "structure": {"cell": {"a": 9.469, "b": 8.425, "c": 10.656, "beta": 93.96}, "sites": [["Ba", "4e", 0, 0.5174, 0.25], ["Ru", "4c", 0.25, 0.25, 0], ["Cl", "8f", 0.0246, 0.1795, 0.9282], ["Cl", "8f", 0.186, 0.4802, 0.5075], ["Cl", "8f", 0.1932, 0.2096, 0.2102]], "relaxed_in": "r²SCAN+rVV10", "starting_structure": "a calculated one from the Alexandria database"}, "values": {"magnetic_order": "antiferromagnetic", "kind_of_order_is_decided_in_this_method": true, "net_moment_μB_per_formula_unit": 0.0, "site_moments_μB": {"Ru": [1.29, -1.29], "Cl1": [0.1, -0.1]}, "list_of_orders": [{"order": "the ground state's order (spins opposed in all of the Ru–Ru pairs at 6.34 Å, none at 6.79 Å and all at 6.88 Å)", "energy_meV_per_magnetic_atom": -10.0}, {"order": "spins opposed in all of the Ru–Ru pairs at 6.34 Å, half at 6.79 Å and half at 6.88 Å", "energy_meV_per_magnetic_atom": -8.5}, {"order": "spins opposed in all of the Ru–Ru pairs at 6.34 Å, all at 6.79 Å and none at 6.88 Å", "energy_meV_per_magnetic_atom": -7.1}, {"order": "spins opposed in half of the Ru–Ru pairs at 6.34 Å, half at 6.79 Å and all at 6.88 Å", "energy_meV_per_magnetic_atom": -5.6}, {"order": "parallel spins", "energy_meV_per_magnetic_atom": 0}]}, "ground_state": {"method": "r²SCAN+rVV10", "program": "dft", "energy_above_hull_meV_per_atom": 0}, "notes_on_the_results": {"notes": ["By their coarse meshes of k-points, the list's energies can be several meV off.", "Spins are opposed in all of the Ru–Ru pairs at 6.34 Å and in none at 6.79 Å. The spins form alternating (100) layers, 4.7 Å apart. With its spins parallel, the net moment is 2.00 μB per formula unit, which counts the spin outside the spheres too.", "This is the lowest state found from ten collinear starts. The list's distances and energies, per Ru, are from rougher runs with fewer k-points, on the structure relaxed from parallel spins. With the full k-points, and relaxed only where that promised a gain, this state lies 9.9 meV per Ru below parallel spins. Relaxing this order promised next to no gain, so its structure is the one to which the parallel start relaxed. The list leaves out further states, from −3.8 up.", "The ground state leaves out spin–orbit coupling, which is strong on Ru, and can change or remove the moments, and with them the order and any gap."]}}